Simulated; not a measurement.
{"formula": "Pd5Sb2Se2", "space_group": "C2/m", "property": "orbital make-up of the electronic states", "method": {"name": "r²SCAN, with Löwdin's projections of the states", "program": "our DFT code", "known_error": "In our tests on 61 crystals, our DFT code and VASP agreed within 0.05 eV on a centre and 1 point on a share nine times in ten, but another choice of orbitals often changes a share by 10 to 60% of itself, and typically moves a centre by 0.1 eV, or by 0.3 for an early metal's d and 0.7 for a metal's p."}, "notes": ["Our DFT code projects the states on free atoms' orbitals, made orthogonal by Löwdin's method, and our own script averages over energy, so counts and shares are approximate.", "A shell's centre is the mean energy of the middle 80% of its filled states, over all its element's atoms, and its marks are the means around their 10% and 90% points. Its count includes its share of the bonds, so a formally empty shell has one too.", "Energies are from the Fermi level, and states are counted down to −12 eV, or −17 for Sb 5s, Sb 5p and Se 4p. A shell may have gaps between its marks, so its centre is a mean and needn't be a level. Weight in a distant band can pull a mark far out, and the centre too.", "Densities of states are of both spins, and are converged to about 5%, except beside narrow peaks and in dips. Those at the Fermi level are averaged over about 0.1 eV, so beside a steep edge they take in its tail.", "The rest of the states lies in shells that aren't named, such as most elements' outer s, or in no orbital, as between the atoms. Most metals' empty p shells aren't projected on, so their neighbours' counts and shares take in part of that weight.", "These states are calculated without spin–orbit coupling, which would split Sb 5p and Se 4p."], "values": {"filled_shells": {"Pd 4d": {"electrons_per_atom": 9.2, "centre_eV": -3.26, "lower_mark_eV": -5.2, "upper_mark_eV": -1.6}, "Sb 5s": {"electrons_per_atom": 1.7, "centre_eV": -9.79, "lower_mark_eV": -11.5, "upper_mark_eV": -2.5}, "Sb 5p": {"electrons_per_atom": 3.1, "centre_eV": -4.11, "lower_mark_eV": -6.4, "upper_mark_eV": -0.8}, "Se 4p": {"electrons_per_atom": 4.4, "centre_eV": -3.87, "lower_mark_eV": -5.9, "upper_mark_eV": -0.8}}, "states_at_the_fermi_level_per_eV_per_atom": 0.42, "mean_states_per_eV_per_atom_in_ranges_from_the_fermi_level": {"−1.5 to 0 eV": 0.54, "−0.3 to 0 eV": 0.39, "0 to 0.3 eV": 0.48, "0 to 1.5 eV": 0.5}, "shares_at_the_fermi_level_percent": {"Pd 4d": 40, "Sb 5p": 24, "Se 4p": 23, "Sb 5s": 4, "the rest": 9}, "states_at_the_fermi_level_per_eV_per_atom_of_its_element": {"Pd 4d": 0.31, "Sb 5s": 0.079, "Sb 5p": 0.46, "Se 4p": 0.43}}, "structure": {"cell": {"a": 12.934, "b": 4.004, "c": 8.406, "beta": 124.11}, "sites": [["Pd", "2a", 0, 0, 0], ["Pd", "4i", 0.0963, 0, 0.766], ["Pd", "4i", 0.4059, 0, 0.7086], ["Sb", "4i", 0.3483, 0, 0.976], ["Se", "4i", 0.1392, 0, 0.5064]], "relaxed_in": "r²SCAN", "starting_structure": "a calculated one from the Alexandria database"}, "ground_state": {"method": "r²SCAN", "program": "our DFT code", "energy_above_hull_meV_per_atom": 120, "magnetic_order": "none"}, "notes_on_the_results": {"notes": ["Within 1.5 eV of the Fermi level the density of states, per eV and atom and averaged over about 0.1 eV, is highest (0.80) at the lower end of that range. Within 1.5 eV of the Fermi level it is lowest (0.31) at the upper end of that range."]}, "run_times": {"this_property": ["Our DFT code, r²SCAN single point with density of states (9 atoms, 10×10×10 k-mesh, 18×18×18 k-mesh for the density of states): 3.0 min on 16 vCPUs (Intel Xeon)."]}}